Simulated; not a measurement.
{"material": "amorphous Hf₀.₅Sc₀.₅O₁.₀₇N₀.₄₆ on GaN", "family": "amorphous insulators on GaN and silicon carbide", "design": {"channel": "GaN", "host": "Sc", "guest": "Hf", "share": 0.5, "nitrogen": 0.3}, "what": "one periodic stack of amorphous Hf₀.₅Sc₀.₅O₁.₀₇N₀.₄₆ and GaN(0001), with two interfaces", "formula": "Ga120Hf22Sc22H18N142O53", "method": "Quenched from the melt with the learned potential PET-MAD, and partly relaxed in r²SCAN with the channel's inner planes held. The barriers use this stack's line-up, HSE06 edges for the channel, and dielectric-dependent PBE0 edges for the vibrating glass. The channel is two mirrored halves, whose backs are capped with hydrogen and face each other across a gap.", "check_against_measurements": {"summary": "Barriers for holes were compared with 18 photoemission values from three groups, mostly of simple oxides on GaN. A change of insulator within one group's values was 0.63 eV off, against 1.03 eV for predicting no change, but among the metal oxides alone it was hardly better than predicting no change. Barriers for electrons failed the same check (1.6 eV off, no better than no change), and oxynitrides, the interface's own dipole and the other properties are unchecked.", "properties": {"barrier for holes": {"bar": "missed, with an error in a change of 0.63 eV, where 0.5 was allowed and predicting no change gives 1.03", "least_change_taken_as_resolved": "0.65 eV"}}, "failed": {"barrier for electrons": "an error in a change of 1.63 eV, against a bar of 0.50 and 1.60 for predicting no change"}}, "known_limit": "Against 12 measured cases on GaN and SiC, ten of this method's conduction edges were within about 0.8 eV, as often high as low. MgO's was about 3 eV too low, and that of an oxide of Al and Ti 1.5 eV too high. So a change in the barrier for electrons between insulators was no better than predicting none.", "caveats": ["By our own rule, a cell is partly crystallised if its cations' strongest Bragg peak is over half a perfect crystal's. Glassy ones have 0.15 to 0.4 of it, and some lie between.", "The hybrid's gaps of these glasses can miss those of real films by about 2 eV either way. Silica's is 9.9 eV against a measured 8.9 (Afanas'ev and Stesmans, 2000), and MgO's barriers on GaN are 2.3 eV for holes and 0.1 for electrons, against a measured 1.2 and 2.8 (Supardan and colleagues, 2019)."], "against_photoemission": "This very pair wasn't compared. In the check's HfO₂ on GaN, the barrier for holes is 0.31 eV above the median of 2 series of measurements (whose values span 1.3 eV). Nitrogen moves the valence edge, and this design may miss by another amount.", "quench_ps": 13.8, "partly_crystallised": false, "strongest_bragg_peak_of_the_cations": 0.433, "barriers_ev": {"electrons": 1.218, "holes": -0.218}, "r2scan_gap_at_one_k_point_ev": 1.908, "largest_force_left_ev_angstrom": 0.121, "structure_from_learned_potential": {"lattice_angstrom": [[9.567, 5.524, 0.0], [-9.567, 5.524, 0.0], [0.0, 0.0, 44.734]], "sites_fractional": [["Ga", 0.9979, 0.5039, 0.6292], ["Ga", 0.163, 0.8342, 0.6278], ["Ga", 0.9975, 0.0011, 0.626], ["Ga", 0.1642, 0.3374, 0.6278], ["Ga", 0.3301, 0.6683, 0.6268], ["Ga", 0.3321, 0.1705, 0.6259], ["Ga", 0.4976, 0.5023, 0.6269], ["Ga", 0.6647, 0.835, 0.6264], ["Ga", 0.4982, 0.0028, 0.6256], ["Ga", 0.6664, 0.3382, 0.6259], ["Ga", 0.8325, 0.6696, 0.6268], ["Ga", 0.8333, 0.1706, 0.6266], ["N", 0.1648, 0.6686, 0.6132], ["N", 0.3311, 0.0025, 0.6128], ["N", 0.164, 0.1704, 0.6136], ["N", 0.33, 0.5019, 0.6132], ["N", 0.4969, 0.8343, 0.6129], ["N", 0.4977, 0.3362, 0.6122], ["N", 0.6637, 0.6684, 0.613], ["N", 0.8319, 0.0027, 0.6129], ["N", 0.6663, 0.1688, 0.6126], ["N", 0.834, 0.5032, 0.612], ["N", 0.9996, 0.8375, 0.6121], ["N", 0.9991, 0.3371, 0.6135], ["Ga", 0.1659, 0.6666, 0.5694], ["Ga", 0.3326, 0.9999, 0.569], ["Ga", 0.1663, 0.1673, 0.5691], ["Ga", 0.3328, 0.5001, 0.5692], ["Ga", 0.4994, 0.8331, 0.5689], ["Ga", 0.5, 0.3339, 0.5687], ["Ga", 0.6666, 0.6666, 0.5691], ["Ga", 0.8333, 0.0004, 0.5689], ["Ga", 0.6669, 0.1672, 0.5688], ["Ga", 0.8342, 0.5006, 0.569], ["Ga", 0.0001, 0.8336, 0.5689], ["Ga", 0.0001, 0.3345, 0.5695], ["N", 0.0, 0.5, 0.5548], ["N", 0.1667, 0.8333, 0.5548], ["N", 0.0, 0.0, 0.5548], ["N", 0.1667, 0.3333, 0.5548], ["N", 0.3333, 0.6667, 0.5548], ["N", 0.3333, 0.1667, 0.5548], ["N", 0.5, 0.5, 0.5548], ["N", 0.6667, 0.8333, 0.5548], ["N", 0.5, 0.0, 0.5548], ["N", 0.6667, 0.3333, 0.5548], ["N", 0.8333, 0.6667, 0.5548], ["N", 0.8333, 0.1667, 0.5548], ["Ga", 0.0, 0.5, 0.5111], ["Ga", 0.1667, 0.8333, 0.5111], ["Ga", 0.0, 0.0, 0.5111], ["Ga", 0.1667, 0.3333, 0.5111], ["Ga", 0.3333, 0.6667, 0.5111], ["Ga", 0.3333, 0.1667, 0.5111], ["Ga", 0.5, 0.5, 0.5111], ["Ga", 0.6667, 0.8333, 0.5111], ["Ga", 0.5, 0.0, 0.5111], ["Ga", 0.6667, 0.3333, 0.5111], ["Ga", 0.8333, 0.6667, 0.5111], ["Ga", 0.8333, 0.1667, 0.5111], ["N", 0.1667, 0.6667, 0.4968], ["N", 0.3333, 1.0, 0.4968], ["N", 0.1667, 0.1667, 0.4968], ["N", 0.3333, 0.5, 0.4968], ["N", 0.5, 0.8333, 0.4968], ["N", 0.5, 0.3333, 0.4968], ["N", 0.6667, 0.6667, 0.4968], ["N", 0.8333, 1.0, 0.4968], ["N", 0.6667, 0.1667, 0.4968], ["N", 0.8333, 0.5, 0.4968], ["N", 0.0, 0.8333, 0.4968], ["N", 1.0, 0.3333, 0.4968], ["Ga", 0.1667, 0.6667, 0.453], ["Ga", 0.3333, 1.0, 0.453], ["Ga", 0.1667, 0.1667, 0.453], ["Ga", 0.3333, 0.5, 0.453], ["Ga", 0.5, 0.8333, 0.453], ["Ga", 0.5, 0.3333, 0.453], ["Ga", 0.6667, 0.6667, 0.453], ["Ga", 0.8333, 1.0, 0.453], ["Ga", 0.6667, 0.1667, 0.453], ["Ga", 0.8333, 0.5, 0.453], ["Ga", 0.0, 0.8333, 0.453], ["Ga", 1.0, 0.3333, 0.453], ["N", 0.0, 0.5, 0.4387], ["N", 0.1667, 0.8333, 0.4387], ["N", 0.0, 0.0, 0.4387], ["N", 0.1667, 0.3333, 0.4387], ["N", 0.3333, 0.6667, 0.4387], ["N", 0.3333, 0.1667, 0.4387], ["N", 0.5, 0.5, 0.4387], ["N", 0.6667, 0.8333, 0.4387], ["N", 0.5, 0.0, 0.4387], ["N", 0.6667, 0.3333, 0.4387], ["N", 0.8333, 0.6667, 0.4387], ["N", 0.8333, 0.1667, 0.4387], ["Ga", 0.0, 0.5, 0.395], ["Ga", 0.1667, 0.8333, 0.395], ["Ga", 0.0, 0.0, 0.395], ["Ga", 0.1667, 0.3333, 0.395], ["Ga", 0.3333, 0.6667, 0.395], ["Ga", 0.3333, 0.1667, 0.395], ["Ga", 0.5, 0.5, 0.395], ["Ga", 0.6667, 0.8333, 0.395], ["Ga", 0.5, 0.0, 0.395], ["Ga", 0.6667, 0.3333, 0.395], ["Ga", 0.8333, 0.6667, 0.395], ["Ga", 0.8333, 0.1667, 0.395], ["N", 0.1667, 0.6667, 0.3807], ["N", 0.3333, 1.0, 0.3807], ["N", 0.1667, 0.1667, 0.3807], ["N", 0.3333, 0.5, 0.3807], ["N", 0.5, 0.8333, 0.3807], ["N", 0.5, 0.3333, 0.3807], ["N", 0.6667, 0.6667, 0.3807], ["N", 0.8333, 1.0, 0.3807], ["N", 0.6667, 0.1667, 0.3807], ["N", 0.8333, 0.5, 0.3807], ["N", 0.0, 0.8333, 0.3807], ["N", 1.0, 0.3333, 0.3807], ["H", 0.3333, 1.0, 0.3579], ["H", 0.1667, 0.1667, 0.3579], ["H", 0.3333, 0.5, 0.3579], ["H", 0.5, 0.8333, 0.3579], ["H", 0.6667, 0.6667, 0.3579], ["H", 0.6667, 0.1667, 0.3579], ["H", 0.8333, 0.5, 0.3579], ["H", 0.0, 0.8333, 0.3579], ["H", 1.0, 0.3333, 0.3579], ["Ga", 0.0003, 0.5022, 0.0007], ["Ga", 0.1663, 0.8372, 1.0], ["Ga", 0.0021, 0.0029, 0.9989], ["Ga", 0.1658, 0.3313, 0.9994], ["Ga", 0.3352, 0.6675, 0.0004], ["Ga", 0.3342, 0.169, 0.9993], ["Ga", 0.5007, 0.5048, 0.9992], ["Ga", 0.6661, 0.8353, 0.0001], ["Ga", 0.498, 0.0017, 0.0016], ["Ga", 0.6691, 0.3369, 0.0008], ["Ga", 0.8354, 0.6701, 0.0002], ["Ga", 0.8337, 0.1687, 0.0003], ["N", 0.1688, 0.669, 0.0138], ["N", 0.3332, 0.0023, 0.015], ["N", 0.1669, 0.1679, 0.0145], ["N", 0.3327, 0.5001, 0.0136], ["N", 0.5002, 0.8337, 0.0144], ["N", 0.502, 0.3387, 0.0137], ["N", 0.6672, 0.6693, 0.0136], ["N", 0.833, 0.0014, 0.0137], ["N", 0.6668, 0.1683, 0.0143], ["N", 0.8351, 0.504, 0.0146], ["N", 0.0001, 0.836, 0.0148], ["N", 0.9997, 0.3347, 0.0142], ["Ga", 0.1671, 0.6673, 0.0579], ["Ga", 0.333, 0.0005, 0.0583], ["Ga", 0.1667, 0.1666, 0.0578], ["Ga", 0.3332, 0.4995, 0.0578], ["Ga", 0.5002, 0.8332, 0.0583], ["Ga", 0.4999, 0.3339, 0.0577], ["Ga", 0.6668, 0.6668, 0.0578], ["Ga", 0.8338, 0.0002, 0.0578], ["Ga", 0.6669, 0.167, 0.0582], ["Ga", 0.8337, 0.5008, 0.0583], ["Ga", 0.0002, 0.834, 0.0581], ["Ga", 0.0002, 0.3334, 0.058], ["N", 0.0, 0.5, 0.0724], ["N", 0.1667, 0.8333, 0.0724], ["N", 0.0, 0.0, 0.0724], ["N", 0.1667, 0.3333, 0.0724], ["N", 0.3333, 0.6667, 0.0724], ["N", 0.3333, 0.1667, 0.0724], ["N", 0.5, 0.5, 0.0724], ["N", 0.6667, 0.8333, 0.0724], ["N", 0.5, 0.0, 0.0724], ["N", 0.6667, 0.3333, 0.0724], ["N", 0.8333, 0.6667, 0.0724], ["N", 0.8333, 0.1667, 0.0724], ["Ga", 0.0, 0.5, 0.1161], ["Ga", 0.1667, 0.8333, 0.1161], ["Ga", 0.0, 0.0, 0.1161], ["Ga", 0.1667, 0.3333, 0.1161], ["Ga", 0.3333, 0.6667, 0.1161], ["Ga", 0.3333, 0.1667, 0.1161], ["Ga", 0.5, 0.5, 0.1161], ["Ga", 0.6667, 0.8333, 0.1161], ["Ga", 0.5, 0.0, 0.1161], ["Ga", 0.6667, 0.3333, 0.1161], ["Ga", 0.8333, 0.6667, 0.1161], ["Ga", 0.8333, 0.1667, 0.1161], ["N", 0.1667, 0.6667, 0.1304], ["N", 0.3333, 1.0, 0.1304], ["N", 0.1667, 0.1667, 0.1304], ["N", 0.3333, 0.5, 0.1304], ["N", 0.5, 0.8333, 0.1304], ["N", 0.5, 0.3333, 0.1304], ["N", 0.6667, 0.6667, 0.1304], ["N", 0.8333, 1.0, 0.1304], ["N", 0.6667, 0.1667, 0.1304], ["N", 0.8333, 0.5, 0.1304], ["N", 0.0, 0.8333, 0.1304], ["N", 1.0, 0.3333, 0.1304], ["Ga", 0.1667, 0.6667, 0.1742], ["Ga", 0.3333, 1.0, 0.1742], ["Ga", 0.1667, 0.1667, 0.1742], ["Ga", 0.3333, 0.5, 0.1742], ["Ga", 0.5, 0.8333, 0.1742], ["Ga", 0.5, 0.3333, 0.1742], ["Ga", 0.6667, 0.6667, 0.1742], ["Ga", 0.8333, 1.0, 0.1742], ["Ga", 0.6667, 0.1667, 0.1742], ["Ga", 0.8333, 0.5, 0.1742], ["Ga", 0.0, 0.8333, 0.1742], ["Ga", 1.0, 0.3333, 0.1742], ["N", 0.0, 0.5, 0.1885], ["N", 0.1667, 0.8333, 0.1885], ["N", 0.0, 0.0, 0.1885], ["N", 0.1667, 0.3333, 0.1885], ["N", 0.3333, 0.6667, 0.1885], ["N", 0.3333, 0.1667, 0.1885], ["N", 0.5, 0.5, 0.1885], ["N", 0.6667, 0.8333, 0.1885], ["N", 0.5, 0.0, 0.1885], ["N", 0.6667, 0.3333, 0.1885], ["N", 0.8333, 0.6667, 0.1885], ["N", 0.8333, 0.1667, 0.1885], ["Ga", 0.0, 0.5, 0.2322], ["Ga", 0.1667, 0.8333, 0.2322], ["Ga", 0.0, 0.0, 0.2322], ["Ga", 0.1667, 0.3333, 0.2322], ["Ga", 0.3333, 0.6667, 0.2322], ["Ga", 0.3333, 0.1667, 0.2322], ["Ga", 0.5, 0.5, 0.2322], ["Ga", 0.6667, 0.8333, 0.2322], ["Ga", 0.5, 0.0, 0.2322], ["Ga", 0.6667, 0.3333, 0.2322], ["Ga", 0.8333, 0.6667, 0.2322], ["Ga", 0.8333, 0.1667, 0.2322], ["N", 0.1667, 0.6667, 0.2465], ["N", 0.3333, 1.0, 0.2465], ["N", 0.1667, 0.1667, 0.2465], ["N", 0.3333, 0.5, 0.2465], ["N", 0.5, 0.8333, 0.2465], ["N", 0.5, 0.3333, 0.2465], ["N", 0.6667, 0.6667, 0.2465], ["N", 0.8333, 1.0, 0.2465], ["N", 0.6667, 0.1667, 0.2465], ["N", 0.8333, 0.5, 0.2465], ["N", 0.0, 0.8333, 0.2465], ["N", 1.0, 0.3333, 0.2465], ["H", 0.3333, 1.0, 0.2693], ["H", 0.1667, 0.1667, 0.2693], ["H", 0.3333, 0.5, 0.2693], ["H", 0.5, 0.8333, 0.2693], ["H", 0.6667, 0.6667, 0.2693], ["H", 0.6667, 0.1667, 0.2693], ["H", 0.8333, 0.5, 0.2693], ["H", 0.0, 0.8333, 0.2693], ["H", 1.0, 0.3333, 0.2693], ["N", 0.1731, 0.5081, 0.7222], ["Hf", 0.3505, 0.555, 0.8516], ["Sc", 0.6772, 0.197, 0.8622], ["O", 0.9902, 0.0064, 0.6697], ["O", 0.8097, 0.9765, 0.7854], ["O", 0.3757, 0.072, 0.7771], ["N", 0.0193, 0.8165, 0.7911], ["O", 0.9982, 0.6803, 0.7198], ["O", 0.8164, 0.9985, 0.9089], ["N", 0.2632, 0.6814, 0.8571], ["N", 0.658, 0.6915, 0.7814], ["Sc", 0.1138, 0.2381, 0.8092], ["O", 0.2171, 0.1362, 0.8421], ["Sc", 0.4784, 0.0075, 0.7468], ["O", 0.9578, 0.5445, 0.8458], ["O", 0.1627, 0.661, 0.9145], ["O", 0.5121, 0.9083, 0.7789], ["O", 0.4961, 0.6702, 0.7188], ["O", 0.6752, 0.7211, 0.902], ["Sc", 0.1639, 0.4932, 0.9336], ["Hf", 0.8307, 0.1313, 0.7613], ["O", 0.8302, 0.8423, 0.7194], ["N", 0.1685, 0.8422, 0.9577], ["O", 0.1692, 0.0178, 0.7157], ["Hf", 0.1368, 0.7072, 0.8283], ["Sc", 0.5098, 0.0485, 0.8094], ["N", 0.086, 0.5874, 0.7891], ["Sc", 0.7889, 0.5418, 0.8651], ["N", 0.6758, 0.177, 0.9068], ["Sc", 0.5003, 0.8416, 0.6935], ["O", 0.5059, 0.5177, 0.9563], ["O", 0.1058, 0.8566, 0.8483], ["O", 0.1613, 0.3863, 0.8434], ["Sc", 0.1573, 0.1692, 0.6949], ["O", 0.3061, 0.9542, 0.9033], ["N", 0.8467, 0.6815, 0.6682], ["Hf", 0.8136, 0.9985, 0.6958], ["Sc", 0.5078, 0.3418, 0.9405], ["O", 0.8268, 0.1693, 0.9577], ["N", 0.662, 0.3429, 0.6678], ["O", 0.5111, 0.3513, 0.7753], ["O", 0.4556, 0.1021, 0.852], ["O", 0.497, 0.006, 0.668], ["O", 0.5601, 0.7168, 0.8448], ["Hf", 0.6629, 0.6711, 0.7361], ["O", 0.1493, 0.3322, 0.9583], ["O", 0.678, 0.1831, 0.7748], ["O", 0.5066, 0.178, 0.7188], ["O", 0.3585, 0.6179, 0.8025], ["Sc", 0.8921, 0.3959, 0.807], ["N", 0.3404, 0.1748, 0.9575], ["Hf", 0.9962, 0.8359, 0.6929], ["O", 0.9854, 0.835, 0.9063], ["Sc", 0.009, 0.1769, 0.9305], ["Sc", 0.9998, 0.6715, 0.9325], ["O", 0.6621, 0.8595, 0.6676], ["O", 0.6626, 0.8319, 0.9569], ["O", 0.3253, 0.1752, 0.6684], ["Sc", 0.665, 0.1776, 0.6904], ["O", 0.3205, 0.8893, 0.8199], ["O", 0.9952, 0.5025, 0.9587], ["Hf", 0.9786, 0.654, 0.7659], ["Sc", 0.9977, 0.3511, 0.6991], ["Hf", 0.5443, 0.7748, 0.8019], ["O", 0.4392, 0.4345, 0.8353], ["Sc", 0.3118, 0.2314, 0.7612], ["O", 0.8677, 0.2789, 0.8447], ["O", 0.347, 0.667, 0.9569], ["N", 0.0015, 0.3436, 0.9094], ["N", 0.9999, 0.5045, 0.6718], ["N", 0.0024, 0.0054, 0.9565], ["O", 0.3458, 0.5356, 0.8992], ["O", 0.3328, 0.6665, 0.6703], ["N", 0.8829, 0.9465, 0.8469], ["O", 0.9697, 0.1597, 0.721], ["Hf", 0.1859, 0.021, 0.9355], ["N", 0.5034, 0.8494, 0.9043], ["Hf", 0.8543, 0.8315, 0.807], ["Sc", 0.1853, 0.4882, 0.7704], ["O", 0.2604, 0.3623, 0.7799], ["Hf", 0.6952, 0.8857, 0.8697], ["Hf", 0.4342, 0.2763, 0.8581], ["O", 0.8497, 0.5071, 0.9061], ["Hf", 0.3226, 0.8295, 0.9351], ["N", 0.9849, 0.2958, 0.7828], ["Hf", 0.3281, 0.5035, 0.6979], ["Hf", 0.3964, 0.8945, 0.8682], ["Sc", 0.2047, 0.9928, 0.8075], ["Hf", 0.4999, 0.6592, 0.9267], ["O", 0.1605, 0.3397, 0.6712], ["N", 0.6625, 0.0111, 0.7199], ["N", 0.6663, 0.4968, 0.7213], ["Sc", 0.0307, 0.424, 0.8681], ["O", 0.4843, 0.3469, 0.8978], ["Sc", 0.3214, 0.0055, 0.6906], ["N", 0.799, 0.4928, 0.7809], ["O", 0.4959, 0.9781, 0.9601], ["O", 0.4687, 0.4865, 0.668], ["Sc", 0.1648, 0.6714, 0.6956], ["Hf", 0.6544, 0.0163, 0.9315], ["Hf", 0.0562, 0.982, 0.8694], ["O", 0.7744, 0.6588, 0.8332], ["O", 0.3474, 0.8613, 0.7173], ["Hf", 0.6653, 0.3509, 0.7525], ["O", 0.1396, 0.1018, 0.784], ["N", 0.1623, 0.8395, 0.67], ["Sc", 0.6193, 0.4972, 0.8089], ["N", 0.5983, 0.9763, 0.8442], ["O", 0.8336, 0.1697, 0.6694], ["O", 0.8451, 0.6867, 0.9582], ["O", 0.8143, 0.3356, 0.7197], ["O", 0.1319, 0.1236, 0.9033], ["Hf", 0.8385, 0.8388, 0.9347], ["Sc", 0.5007, 0.3471, 0.6911], ["Hf", 0.8241, 0.5105, 0.6896], ["O", 0.6791, 0.346, 0.9593], ["O", 0.3252, 0.3287, 0.718], ["N", 0.6468, 0.3655, 0.8429], ["Hf", 0.8277, 0.3414, 0.9306]]}, "structure_after_r2scan": {"lattice_angstrom": [[9.567, 5.524, 0.0], [-9.567, 5.524, 0.0], [0.0, 0.0, 44.734]], "sites_fractional": [["Ga", 0.9987, 0.5008, 0.6294], ["Ga", 0.1636, 0.8315, 0.6282], ["Ga", 0.998, 0.9983, 0.6263], ["Ga", 0.1645, 0.3345, 0.6281], ["Ga", 0.3305, 0.6653, 0.627], ["Ga", 0.3326, 0.1679, 0.6262], ["Ga", 0.4976, 0.4993, 0.6271], ["Ga", 0.6649, 0.8325, 0.6263], ["Ga", 0.4985, 0.9999, 0.6259], ["Ga", 0.6661, 0.335, 0.6262], ["Ga", 0.8328, 0.6673, 0.6274], ["Ga", 0.8337, 0.1675, 0.6267], ["N", 0.1657, 0.6662, 0.6132], ["N", 0.3317, 0.0004, 0.6129], ["N", 0.1645, 0.1679, 0.6136], ["N", 0.3302, 0.4993, 0.6132], ["N", 0.4972, 0.8317, 0.6129], ["N", 0.4978, 0.3337, 0.6122], ["N", 0.6639, 0.6659, 0.6131], ["N", 0.8326, 0.0001, 0.6128], ["N", 0.6667, 0.1659, 0.6127], ["N", 0.8342, 0.5009, 0.6123], ["N", 1.0, 0.8351, 0.6123], ["N", 0.9996, 0.3339, 0.6134], ["Ga", 0.1661, 0.6664, 0.5696], ["Ga", 0.3326, 0.9997, 0.5693], ["Ga", 0.1664, 0.1672, 0.5694], ["Ga", 0.3328, 0.4999, 0.5694], ["Ga", 0.4993, 0.8328, 0.5691], ["Ga", 0.5, 0.3336, 0.5689], ["Ga", 0.6667, 0.6663, 0.5694], ["Ga", 0.8334, 0.0002, 0.569], ["Ga", 0.6669, 0.1669, 0.5691], ["Ga", 0.8342, 0.5005, 0.5693], ["Ga", 0.0002, 0.8333, 0.5691], ["Ga", 0.0002, 0.3342, 0.5696], ["N", 0.0, 0.5, 0.5548], ["N", 0.1667, 0.8333, 0.5548], ["N", 0.0, 0.0, 0.5548], ["N", 0.1667, 0.3333, 0.5548], ["N", 0.3333, 0.6667, 0.5548], ["N", 0.3333, 0.1667, 0.5548], ["N", 0.5, 0.5, 0.5548], ["N", 0.6667, 0.8333, 0.5548], ["N", 0.5, 0.0, 0.5548], ["N", 0.6667, 0.3333, 0.5548], ["N", 0.8333, 0.6667, 0.5548], ["N", 0.8333, 0.1667, 0.5548], ["Ga", 0.0, 0.5, 0.5111], ["Ga", 0.1667, 0.8333, 0.5111], ["Ga", 0.0, 0.0, 0.5111], ["Ga", 0.1667, 0.3333, 0.5111], ["Ga", 0.3333, 0.6667, 0.5111], ["Ga", 0.3333, 0.1667, 0.5111], ["Ga", 0.5, 0.5, 0.5111], ["Ga", 0.6667, 0.8333, 0.5111], ["Ga", 0.5, 0.0, 0.5111], ["Ga", 0.6667, 0.3333, 0.5111], ["Ga", 0.8333, 0.6667, 0.5111], ["Ga", 0.8333, 0.1667, 0.5111], ["N", 0.1667, 0.6667, 0.4968], ["N", 0.3333, 1.0, 0.4968], ["N", 0.1667, 0.1667, 0.4968], ["N", 0.3333, 0.5, 0.4968], ["N", 0.5, 0.8333, 0.4968], ["N", 0.5, 0.3333, 0.4968], ["N", 0.6667, 0.6667, 0.4968], ["N", 0.8333, 1.0, 0.4968], ["N", 0.6667, 0.1667, 0.4968], ["N", 0.8333, 0.5, 0.4968], ["N", 0.0, 0.8333, 0.4968], ["N", 1.0, 0.3333, 0.4968], ["Ga", 0.1667, 0.6667, 0.453], ["Ga", 0.3333, 1.0, 0.453], ["Ga", 0.1667, 0.1667, 0.453], ["Ga", 0.3333, 0.5, 0.453], ["Ga", 0.5, 0.8333, 0.453], ["Ga", 0.5, 0.3333, 0.453], ["Ga", 0.6667, 0.6667, 0.453], ["Ga", 0.8333, 1.0, 0.453], ["Ga", 0.6667, 0.1667, 0.453], ["Ga", 0.8333, 0.5, 0.453], ["Ga", 0.0, 0.8333, 0.453], ["Ga", 1.0, 0.3333, 0.453], ["N", 0.0, 0.5, 0.4387], ["N", 0.1667, 0.8333, 0.4387], ["N", 0.0, 0.0, 0.4387], ["N", 0.1667, 0.3333, 0.4387], ["N", 0.3333, 0.6667, 0.4387], ["N", 0.3333, 0.1667, 0.4387], ["N", 0.5, 0.5, 0.4387], ["N", 0.6667, 0.8333, 0.4387], ["N", 0.5, 0.0, 0.4387], ["N", 0.6667, 0.3333, 0.4387], ["N", 0.8333, 0.6667, 0.4387], ["N", 0.8333, 0.1667, 0.4387], ["Ga", 0.0, 0.5, 0.395], ["Ga", 0.1667, 0.8333, 0.395], ["Ga", 0.0, 0.0, 0.395], ["Ga", 0.1667, 0.3333, 0.395], ["Ga", 0.3333, 0.6667, 0.395], ["Ga", 0.3333, 0.1667, 0.395], ["Ga", 0.5, 0.5, 0.395], ["Ga", 0.6667, 0.8333, 0.395], ["Ga", 0.5, 0.0, 0.395], ["Ga", 0.6667, 0.3333, 0.395], ["Ga", 0.8333, 0.6667, 0.395], ["Ga", 0.8333, 0.1667, 0.395], ["N", 0.1667, 0.6667, 0.3807], ["N", 0.3333, 1.0, 0.3807], ["N", 0.1667, 0.1667, 0.3807], ["N", 0.3333, 0.5, 0.3807], ["N", 0.5, 0.8333, 0.3807], ["N", 0.5, 0.3333, 0.3807], ["N", 0.6667, 0.6667, 0.3807], ["N", 0.8333, 1.0, 0.3807], ["N", 0.6667, 0.1667, 0.3807], ["N", 0.8333, 0.5, 0.3807], ["N", 0.0, 0.8333, 0.3807], ["N", 1.0, 0.3333, 0.3807], ["H", 0.3333, 1.0, 0.3579], ["H", 0.1667, 0.1667, 0.3579], ["H", 0.3333, 0.5, 0.3579], ["H", 0.5, 0.8333, 0.3579], ["H", 0.6667, 0.6667, 0.3579], ["H", 0.6667, 0.1667, 0.3579], ["H", 0.8333, 0.5, 0.3579], ["H", 0.0, 0.8333, 0.3579], ["H", 1.0, 0.3333, 0.3579], ["Ga", 0.0009, 0.4995, 0.0005], ["Ga", 0.1671, 0.8352, 0.0001], ["Ga", 0.0028, 0.0005, 0.9988], ["Ga", 0.1661, 0.329, 0.9993], ["Ga", 0.3358, 0.6647, 0.0005], ["Ga", 0.3347, 0.1666, 0.9994], ["Ga", 0.5015, 0.5018, 0.9991], ["Ga", 0.6669, 0.8328, 0.0002], ["Ga", 0.4992, 0.9993, 0.0015], ["Ga", 0.6698, 0.3344, 0.0008], ["Ga", 0.8362, 0.668, 0.0005], ["Ga", 0.8344, 0.1663, 0.0001], ["N", 0.1694, 0.6663, 0.0139], ["N", 0.3348, 0.0003, 0.0152], ["N", 0.1676, 0.1661, 0.0146], ["N", 0.3336, 0.4976, 0.0137], ["N", 0.5008, 0.8313, 0.0146], ["N", 0.503, 0.3365, 0.0139], ["N", 0.6677, 0.6669, 0.0139], ["N", 0.8337, 0.9994, 0.0138], ["N", 0.6677, 0.1661, 0.0144], ["N", 0.836, 0.5017, 0.0146], ["N", 0.0008, 0.8339, 0.015], ["N", 0.0002, 0.3324, 0.0143], ["Ga", 0.1671, 0.667, 0.0577], ["Ga", 0.3332, 0.0003, 0.0582], ["Ga", 0.1666, 0.1664, 0.0577], ["Ga", 0.3332, 0.4992, 0.0576], ["Ga", 0.5002, 0.8329, 0.0582], ["Ga", 0.5, 0.3337, 0.0576], ["Ga", 0.6668, 0.6665, 0.0578], ["Ga", 0.8339, 1.0, 0.0576], ["Ga", 0.667, 0.1667, 0.0581], ["Ga", 0.8339, 0.5006, 0.0581], ["Ga", 0.0003, 0.834, 0.058], ["Ga", 0.0002, 0.3332, 0.0578], ["N", 0.0, 0.5, 0.0724], ["N", 0.1667, 0.8333, 0.0724], ["N", 0.0, 0.0, 0.0724], ["N", 0.1667, 0.3333, 0.0724], ["N", 0.3333, 0.6667, 0.0724], ["N", 0.3333, 0.1667, 0.0724], ["N", 0.5, 0.5, 0.0724], ["N", 0.6667, 0.8333, 0.0724], ["N", 0.5, 0.0, 0.0724], ["N", 0.6667, 0.3333, 0.0724], ["N", 0.8333, 0.6667, 0.0724], ["N", 0.8333, 0.1667, 0.0724], ["Ga", 0.0, 0.5, 0.1161], ["Ga", 0.1667, 0.8333, 0.1161], ["Ga", 0.0, 0.0, 0.1161], ["Ga", 0.1667, 0.3333, 0.1161], ["Ga", 0.3333, 0.6667, 0.1161], ["Ga", 0.3333, 0.1667, 0.1161], ["Ga", 0.5, 0.5, 0.1161], ["Ga", 0.6667, 0.8333, 0.1161], ["Ga", 0.5, 0.0, 0.1161], ["Ga", 0.6667, 0.3333, 0.1161], ["Ga", 0.8333, 0.6667, 0.1161], ["Ga", 0.8333, 0.1667, 0.1161], ["N", 0.1667, 0.6667, 0.1304], ["N", 0.3333, 1.0, 0.1304], ["N", 0.1667, 0.1667, 0.1304], ["N", 0.3333, 0.5, 0.1304], ["N", 0.5, 0.8333, 0.1304], ["N", 0.5, 0.3333, 0.1304], ["N", 0.6667, 0.6667, 0.1304], ["N", 0.8333, 1.0, 0.1304], ["N", 0.6667, 0.1667, 0.1304], ["N", 0.8333, 0.5, 0.1304], ["N", 0.0, 0.8333, 0.1304], ["N", 1.0, 0.3333, 0.1304], ["Ga", 0.1667, 0.6667, 0.1742], ["Ga", 0.3333, 1.0, 0.1742], ["Ga", 0.1667, 0.1667, 0.1742], ["Ga", 0.3333, 0.5, 0.1742], ["Ga", 0.5, 0.8333, 0.1742], ["Ga", 0.5, 0.3333, 0.1742], ["Ga", 0.6667, 0.6667, 0.1742], ["Ga", 0.8333, 1.0, 0.1742], ["Ga", 0.6667, 0.1667, 0.1742], ["Ga", 0.8333, 0.5, 0.1742], ["Ga", 0.0, 0.8333, 0.1742], ["Ga", 1.0, 0.3333, 0.1742], ["N", 0.0, 0.5, 0.1885], ["N", 0.1667, 0.8333, 0.1885], ["N", 0.0, 0.0, 0.1885], ["N", 0.1667, 0.3333, 0.1885], ["N", 0.3333, 0.6667, 0.1885], ["N", 0.3333, 0.1667, 0.1885], ["N", 0.5, 0.5, 0.1885], ["N", 0.6667, 0.8333, 0.1885], ["N", 0.5, 0.0, 0.1885], ["N", 0.6667, 0.3333, 0.1885], ["N", 0.8333, 0.6667, 0.1885], ["N", 0.8333, 0.1667, 0.1885], ["Ga", 0.0, 0.5, 0.2322], ["Ga", 0.1667, 0.8333, 0.2322], ["Ga", 0.0, 0.0, 0.2322], ["Ga", 0.1667, 0.3333, 0.2322], ["Ga", 0.3333, 0.6667, 0.2322], ["Ga", 0.3333, 0.1667, 0.2322], ["Ga", 0.5, 0.5, 0.2322], ["Ga", 0.6667, 0.8333, 0.2322], ["Ga", 0.5, 0.0, 0.2322], ["Ga", 0.6667, 0.3333, 0.2322], ["Ga", 0.8333, 0.6667, 0.2322], ["Ga", 0.8333, 0.1667, 0.2322], ["N", 0.1667, 0.6667, 0.2465], ["N", 0.3333, 1.0, 0.2465], ["N", 0.1667, 0.1667, 0.2465], ["N", 0.3333, 0.5, 0.2465], ["N", 0.5, 0.8333, 0.2465], ["N", 0.5, 0.3333, 0.2465], ["N", 0.6667, 0.6667, 0.2465], ["N", 0.8333, 1.0, 0.2465], ["N", 0.6667, 0.1667, 0.2465], ["N", 0.8333, 0.5, 0.2465], ["N", 0.0, 0.8333, 0.2465], ["N", 1.0, 0.3333, 0.2465], ["H", 0.3333, 1.0, 0.2693], ["H", 0.1667, 0.1667, 0.2693], ["H", 0.3333, 0.5, 0.2693], ["H", 0.5, 0.8333, 0.2693], ["H", 0.6667, 0.6667, 0.2693], ["H", 0.6667, 0.1667, 0.2693], ["H", 0.8333, 0.5, 0.2693], ["H", 0.0, 0.8333, 0.2693], ["H", 1.0, 0.3333, 0.2693], ["N", 0.1734, 0.501, 0.7222], ["Hf", 0.3512, 0.5392, 0.8519], ["Sc", 0.6774, 0.1813, 0.8621], ["O", 0.9929, 0.0004, 0.6695], ["O", 0.8173, 0.9676, 0.7855], ["O", 0.3767, 0.0577, 0.7773], ["N", 0.0192, 0.7985, 0.7912], ["O", 0.9994, 0.673, 0.7195], ["O", 0.8169, 0.9903, 0.909], ["N", 0.2632, 0.6649, 0.8578], ["N", 0.6591, 0.6815, 0.7816], ["Sc", 0.1115, 0.2183, 0.8089], ["O", 0.2182, 0.1191, 0.8417], ["Sc", 0.4808, 0.9957, 0.7471], ["O", 0.9591, 0.5228, 0.846], ["O", 0.1645, 0.6571, 0.9153], ["O", 0.5129, 0.8945, 0.7789], ["O", 0.498, 0.6614, 0.7188], ["O", 0.6748, 0.7119, 0.9028], ["Sc", 0.1655, 0.4868, 0.9328], ["Hf", 0.8334, 0.1188, 0.7612], ["O", 0.8318, 0.8362, 0.7196], ["N", 0.1692, 0.8381, 0.9581], ["O", 0.1723, 0.0137, 0.7159], ["Hf", 0.1369, 0.6895, 0.8288], ["Sc", 0.5102, 0.0339, 0.8095], ["N", 0.0845, 0.5692, 0.7897], ["Sc", 0.7923, 0.5261, 0.8643], ["N", 0.6784, 0.1694, 0.9068], ["Sc", 0.5015, 0.8327, 0.6935], ["O", 0.5067, 0.5106, 0.9567], ["O", 0.1052, 0.8393, 0.8487], ["O", 0.1657, 0.3667, 0.8436], ["Sc", 0.1577, 0.1636, 0.695], ["O", 0.3058, 0.9462, 0.9035], ["N", 0.8487, 0.6774, 0.6687], ["Hf", 0.8159, 0.9913, 0.6954], ["Sc", 0.508, 0.3353, 0.9401], ["O", 0.826, 0.1636, 0.9579], ["N", 0.662, 0.3357, 0.668], ["O", 0.5116, 0.3367, 0.7749], ["O", 0.4576, 0.0871, 0.852], ["O", 0.4978, 0.9997, 0.6679], ["O", 0.5619, 0.7009, 0.8455], ["Hf", 0.6649, 0.6634, 0.7362], ["O", 0.1481, 0.3269, 0.9585], ["O", 0.6821, 0.1724, 0.7749], ["O", 0.5074, 0.1685, 0.7189], ["O", 0.3591, 0.6027, 0.8029], ["Sc", 0.8885, 0.3774, 0.8065], ["N", 0.341, 0.17, 0.9579], ["Hf", 0.9983, 0.8303, 0.6937], ["O", 0.9856, 0.8262, 0.9068], ["Sc", 0.0105, 0.1695, 0.9301], ["Sc", 0.9999, 0.6649, 0.9324], ["O", 0.6638, 0.853, 0.6674], ["O", 0.6651, 0.8261, 0.9575], ["O", 0.3267, 0.1689, 0.6684], ["Sc", 0.6655, 0.1698, 0.6904], ["O", 0.3204, 0.8736, 0.8203], ["O", 0.9947, 0.4959, 0.9587], ["Hf", 0.9814, 0.6386, 0.7658], ["Sc", 0.9976, 0.3439, 0.6991], ["Hf", 0.5429, 0.7618, 0.8031], ["O", 0.4425, 0.4205, 0.8356], ["Sc", 0.311, 0.2151, 0.7607], ["O", 0.8648, 0.2549, 0.8438], ["O", 0.3466, 0.6606, 0.9574], ["N", 0.0009, 0.336, 0.9094], ["N", 0.0017, 0.4984, 0.6716], ["N", 0.0041, 0.0, 0.9566], ["O", 0.3464, 0.5245, 0.8999], ["O", 0.3342, 0.66, 0.6701], ["N", 0.8838, 0.9306, 0.8471], ["O", 0.9731, 0.1527, 0.7203], ["Hf", 0.189, 0.017, 0.9353], ["N", 0.5009, 0.839, 0.9053], ["Hf", 0.8549, 0.816, 0.807], ["Sc", 0.1857, 0.4722, 0.7708], ["O", 0.2603, 0.3446, 0.7803], ["Hf", 0.6975, 0.8731, 0.8698], ["Hf", 0.4348, 0.26, 0.8575], ["O", 0.8459, 0.5004, 0.9068], ["Hf", 0.3236, 0.8242, 0.9356], ["N", 0.9869, 0.2824, 0.7827], ["Hf", 0.3291, 0.4967, 0.6979], ["Hf", 0.3936, 0.8798, 0.8684], ["Sc", 0.2048, 0.9752, 0.8073], ["Hf", 0.4994, 0.6527, 0.9268], ["O", 0.1615, 0.3336, 0.671], ["N", 0.6639, 0.0027, 0.7197], ["N", 0.6676, 0.4884, 0.7215], ["Sc", 0.0282, 0.3978, 0.8667], ["O", 0.478, 0.3275, 0.8974], ["Sc", 0.3246, 0.0006, 0.6909], ["N", 0.8004, 0.4806, 0.7809], ["O", 0.4982, 0.9724, 0.9604], ["O", 0.469, 0.4791, 0.6679], ["Sc", 0.1663, 0.6652, 0.6956], ["Hf", 0.6565, 0.0096, 0.9314], ["Hf", 0.0582, 0.9676, 0.8694], ["O", 0.7758, 0.6427, 0.8328], ["O", 0.3492, 0.8532, 0.7171], ["Hf", 0.6671, 0.3395, 0.7524], ["O", 0.1389, 0.0833, 0.7837], ["N", 0.1643, 0.8343, 0.6702], ["Sc", 0.6178, 0.4827, 0.8086], ["N", 0.596, 0.9572, 0.8438], ["O", 0.8343, 0.1631, 0.6692], ["O", 0.8466, 0.6822, 0.9589], ["O", 0.8151, 0.3287, 0.7192], ["O", 0.1309, 0.1136, 0.9028], ["Hf", 0.8391, 0.8317, 0.9347], ["Sc", 0.5013, 0.341, 0.6916], ["Hf", 0.8247, 0.5044, 0.6894], ["O", 0.6782, 0.3395, 0.9596], ["O", 0.3261, 0.3226, 0.7181], ["N", 0.649, 0.3493, 0.8424], ["Hf", 0.8268, 0.3354, 0.9305]]}, "definitions": "The barrier for holes is the channel's valence edge less the insulator's, and that for electrons is the insulator's conduction edge less the channel's. By our own rule, the glass's valence edge passes over one filled level for every 20 anions, which in oxides usually puts it 0.2 to 0.7 eV under the highest, and with nitrogen can put it further. Its conduction edge passes over up to as many empty levels that are spread over fewer than ten atoms.", "run_times": ["r²SCAN and HSE06 on the channel's crystal (4 atoms): 11 s on 16 vCPUs (Intel Xeon).", "melt, quench and vibrations of the glass with PET-MAD, 6 runs (106 atoms): 1,974 to 2,204 s each on 4 vCPUs (AMD EPYC).", "r²SCAN relaxation of the glass in the DFT code, 6 runs (106 atoms): 288 to 618 s each on 16 vCPUs (Intel Xeon).", "levels of the glass in the DFT code, once with HSE06 and twice with dielectric-dependent PBE0, 6 runs (106 atoms): 526 to 1,512 s each on 16 vCPUs (Intel Xeon).", "melt and quench of the insulator on the channel with PET-MAD, 10 runs (287 atoms): 548 to 1,653 s each on 16 vCPUs (AMD EPYC, Intel Xeon).", "r²SCAN relaxation of the stack in the DFT code, 10 runs (377 atoms): 414 to 1,389 s each on 16 vCPUs (Intel Xeon)."]}